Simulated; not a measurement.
{"formula": "Ba2VN3", "space_group": "Cmce", "property": "point defect", "of": {"defect": "N vacancy", "site": ["N", "8f", 0, 0.0961, 0.3658]}, "method": {"name": "DD-RSH-CAM supercell at one k-point, with the atoms held where r²SCAN left them after a search in PBEsol, and corrected for its size", "program": "Our DFT code for the hybrid's energies, with VASP 6.6.1 for the search and the defect's orbitals, our DFT code for the band gap and the permittivities, and pydefect 0.10.1 for the correction", "known_error": "Seven anion vacancies' levels were 0.2 eV from measured ones on average. Those checks against measurement, and any on this hybrid's levels in the notes, took its energies from VASP, and weren't repeated with our DFT code's, which are used here."}, "notes": ["A shallow level's depth isn't the hybrid's own, since the model takes its mass and permittivity from the study in r²SCAN.", "The remaining notes are on the crystal's structure and ground state.", "The gap in r²SCAN is typically 20 to 30% too narrow, by our tests."], "caution": "Some of these results are doubtful; see the notes after them.", "values": {"host_band_gap_eV": 2.85, "stable_charges": [2, 1, 0], "further_charges_may_be_stable": true, "transition_levels": [{"charges": "+2/+1", "above_valence_band_eV": 1.18, "below_conduction_band_eV": 1.67}, {"charges": "+1/0", "above_valence_band_eV": 2.83, "below_conduction_band_eV": 0.02, "kind": "shallow donor"}]}, "structure": {"cell": {"a": 5.885, "b": 11.576, "c": 12.998}, "sites": [["Ba", "8f", 0, 0.0558, 0.1456], ["Ba", "8f", 0, 0.1411, 0.5775], ["V", "8f", 0, 0.245, 0.3321], ["N", "8e", 0.25, 0.277, 0.25], ["N", "8f", 0, 0.0961, 0.3658], ["N", "8f", 0, 0.1665, 0.9426]], "relaxed_in": "r²SCAN", "starting_structure": "a calculated one from the Materials Project"}, "ground_state": {"method": "r²SCAN", "program": "our DFT code", "energy_above_hull_meV_per_atom": 0, "magnetic_order": "none"}, "notes_on_the_results": {"notes": ["Charges from +3 to +1 were calculated, in a supercell of 72 atoms whose images lie 10.6 Å apart. There, at one mean-value k-point, away from Γ, VASP relaxed six defect structures with PBEsol, and then, with r²SCAN, the best at each charge that the defect held. A relaxation stops, often at its first step in the second functional, once it is predicted to gain under 4 meV more in the first or 8 meV in the second, and that gain is counted. One that runs out of steps may have up to 50 meV left. The size correction (after Kumagai and Oba) uses a static permittivity of 18 to 26 by axis. Of three sites it is on the one that is lowest at a charge of +3, by 0.16 and 1.12 eV in PBEsol. Its other charges were started only there, and on another site its levels may differ.", "VASP then ran DD-RSH-CAM on three of the defect's structures and on the perfect cell, with the atoms held. Those are the states that were stable in r²SCAN or might become so, and the hybrid hasn't tested any other charge. The valence-band top is the perfect cell's highest level, moved by r²SCAN's step from its k-point to the true top, and the gap of 2.8 eV is DD-RSH-CAM's by our DFT code. DD-RSH-CAM's share of exact exchange falls from 100% at short range to 16% at long range, which is the inverse of the crystal's electronic permittivity, and is half way between at 0.4 Å. Where a band edge is made of d levels whose shell isn't full, DD-RSH-CAM's gap can be far too wide: by 1 to 3 eV in the monoxides from MnO to NiO (Liu et al., 2020, J. Phys.: Condens. Matter 32, 015502). In our tests it is 0.7 eV too wide in TiO₂, whose shell is empty, and in LiCoO₂, whose cobalt has no moment, it is 6.5 eV where HSE06 gives 4.2. Our DFT code then ran each of VASP's DD-RSH-CAM supercells again, with its own PAW files, starting from VASP's spins, and sought no other spin. The hybrid's energies and forces, the potentials for its size corrections and the perfect cell's levels are all our DFT code's. VASP's runs give only the shapes and heights of the defect's orbitals, which decide whether a state counts, and the atoms' shares of the spin.", "As the Fermi level rises through the gap, the defect's charge goes from +2 to +1, then 0. (+2/+1) lies 1.18 eV above the valence-band top and 1.67 eV below the conduction-band bottom. (+1/0) is shallow: no supercell had that charge, and a hydrogen-like model with a calculated band mass of 0.66 free-electron masses binds it by roughly 0.02 eV. No negative state was found to be stable in the gap.", "Counting from the valence-band top, the study from r²SCAN's energies, in HSE06's gap of 2.4 eV, has (+2/+1) at 0.95 eV; (+1/0) shallow, about 0.02 eV from the conduction-band bottom by a hydrogen-like model. That puts (+2/+1) 1.45 eV below HSE06's conduction-band bottom. That study's figures are by VASP.", "At a charge of +2, with one unpaired electron and 62% of the atoms' spin on one V, its nearest V (at first 1.78 Å away) moves about 0.1 Å outwards. At a charge of +1, its nearest V (at first 1.78 Å away) moves about 0.15 Å outwards.", "At a charge of +2, DD-RSH-CAM leaves a force of 1.5 eV/Å, net of any in the perfect cell, on an atom, so that state might gain up to some tenths of an eV by relaxing.", "No run was made at a charge of 0, so a deeper state there isn't ruled out. No run was made at a negative charge, since the search stops where PBEsol shows no level of the defect's own for more electrons, so such a state isn't ruled out.", "The remaining notes are on the crystal's structure and ground state.", "Learned potentials relaxed some other structures of this formula and put them higher, and DFT didn't calculate them, so one may still be lower."]}, "run_times": {"this_property": ["Our DFT code, r²SCAN DFPT permittivity and Born charges with their ground state (24 atoms, 48 k-points, further k-points of its own for the field's response): 66 s on 16 vCPUs (AMD EPYC).", "Our DFT code, RPA@r²SCAN dielectric matrix at one q-point with its ground state (24 atoms, 3 k-points, 1,847 empty bands, 150 eV screening cutoff): 92 s on 16 vCPUs (AMD EPYC).", "Our DFT code, DD-RSH-CAM single point (24 atoms, 24 k-points): 3.7 min on 16 vCPUs (AMD EPYC).", "Our DFT code, DD-RSH-CAM's screened stand-in single point with band energies (24 atoms, 24 k-points, bands at 1 k-point): 4.0 min on 16 vCPUs (AMD EPYC).", "Our DFT code, r²SCAN single point (24 atoms, 24 k-points): 13 s on 4 vCPUs (AMD EPYC).", "Our DFT code, HSE06 single point with band energies (24 atoms, 24 k-points, bands at 1 k-point): 3.1 min on 16 vCPUs (AMD EPYC).", "Our DFT code, r²SCAN single point with band energies (24 atoms, 75 k-points, bands at 4 k-points): 8 s on 16 vCPUs (AMD EPYC).", "Our DFT code, r²SCAN DFPT Γ-point phonons, permittivity and Born charges with their ground state (24 atoms, 48 k-points, further k-points of its own for the field's response): 1.9 min on 16 vCPUs (AMD EPYC).", "pydefect, finite-size charge corrections, 16 runs: 2 to 3 s each on 4 vCPUs (AMD EPYC), summing to 35 s.", "Our DFT code, DD-RSH-CAM single point of a supercell, 4 runs (1 k-point): from 3.7 min (72 atoms) to 26 min (71 atoms, spin-polarised) on 4 vCPUs (Intel Xeon), summing to 44 min.", "Its runs, timed or not, include those on the perfect crystal, and the semilocal search for the defect's structures."]}}